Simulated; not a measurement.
{"formula": "Sr3CaAu6Sn4", "space_group": "R-3m", "property": "electric field gradients and quadrupole couplings", "method": {"name": "r²SCAN", "program": "dft", "known_error": "These runs use's own PAW data, which differ from the ground state's."}, "notes": ["The gradients are for atoms at rest. Vzz is the tensor's principal value of largest size. A coupling is the size of eQVzz/h, for the isotope's tabulated quadrupole moment Q (Stone, IAEA, INDC(NDS)-0833, 2021). A site's number counts its element's sites in the structure's order.", "Spin–orbit coupling is left out, which can move the gradients at and beside Au and Sn. In our tests it moved some heavy elements' by next to nothing, and Bi's in Bi₂Se₃ by over half."], "caution": "Some of these results are doubtful; see the notes after them.", "structure": {"cell": {"a": 4.891, "c": 49.95}, "sites": [["Sr", "3a", 0, 0, 0], ["Sr", "6c", 0, 0, 0.0792], ["Ca", "3b", 0, 0, 0.5], ["Au", "6c", 0, 0, 0.1439], ["Au", "6c", 0, 0, 0.2943], ["Au", "6c", 0, 0, 0.4382], ["Sn", "6c", 0, 0, 0.2047], ["Sn", "6c", 0, 0, 0.3771]], "relaxed_in": "r²SCAN", "starting_structure": "a calculated one, made by putting other elements into a structure from the Materials Project or the Crystallography Open Database and relaxing it with the learned potential PET-OMat"}, "values": {"sites": {"Sr1": {"Vzz_1e21_V_per_m2": -0.6, "asymmetry": 0.0, "isotope": "87Sr", "quadrupole_coupling_size_MHz": 4.41, "highest_NQR_line_MHz": 0.736}, "Sr2": {"Vzz_1e21_V_per_m2": 1.05, "asymmetry": 0.0, "isotope": "87Sr", "quadrupole_coupling_size_MHz": 7.74, "highest_NQR_line_MHz": 1.29}, "Ca": {"Vzz_1e21_V_per_m2": -0.16, "asymmetry": 0.0, "isotope": "43Ca", "quadrupole_coupling_size_MHz": 0.156, "highest_NQR_line_MHz": 0.033}, "Au1": {"Vzz_1e21_V_per_m2": 1.92, "asymmetry": 0.0, "Vzz_axis": "along c (along its bonds to Sn and Sr)", "isotope": "197Au", "quadrupole_coupling_size_MHz": 25.3, "highest_NQR_line_MHz": 12.7}, "Au2": {"Vzz_1e21_V_per_m2": 39.8, "asymmetry": 0.0, "Vzz_axis": "along c", "isotope": "197Au", "quadrupole_coupling_size_MHz": 527, "highest_NQR_line_MHz": 263}, "Au3": {"Vzz_1e21_V_per_m2": -11.4, "asymmetry": 0.0, "Vzz_axis": "along c (along its bonds to Ca and Sn)", "isotope": "197Au", "quadrupole_coupling_size_MHz": 151, "highest_NQR_line_MHz": 75.5}, "Sn1": {"Vzz_1e21_V_per_m2": 5.77, "asymmetry": 0.0}, "Sn2": {"Vzz_1e21_V_per_m2": 10.4, "asymmetry": 0.0}}}, "ground_state": {"method": "r²SCAN", "program": "dft", "energy_above_hull_meV_per_atom": 34, "magnetic_order": "none"}, "notes_on_the_results": {"notes": ["At Au1, a coarser mesh of k-points changes the gradient by 16%.", "By Löwdin's projections in the DFT code, Au1's d orbitals hold 9.68 electrons, and dxy + dx²−y² − (dxz + dyz)/2 − dz² is −0.01, with z along the axis of Vzz; Au2's d orbitals hold 9.67 electrons, and dxy + dx²−y² − (dxz + dyz)/2 − dz² is −0.07, with z along the axis of Vzz; Au3's d orbitals hold 9.69 electrons, and dxy + dx²−y² − (dxz + dyz)/2 − dz² is 0.00, with z along the axis of Vzz. These counts move charge from anions to cations, so they compare only between sites with like neighbours, and to about 0.03 electron. A positive imbalance makes Vzz more positive, but uneven p orbitals, which aren't counted, often outweigh it.", "The gradient at Au1, Au2 and Au3 is less sure than the known error says. Those of linear gold(I) were 11 to 38% too small, and those of square-planar gold(III) up to 1.9 mm/s off, most of all where the measured one is near zero.", "At Sr1, Sr2, Ca, Sn1 and Sn2, a coarser mesh of k-points may change the gradient by up to a quarter, or by 0.04 × 10²¹ V/m² where it is small."]}, "run_times": {"this_property": ["r²SCAN single point with electric field gradients (14 atoms, 675 k-points): 1.7 min on 4 vCPUs (Intel Xeon).", "r²SCAN single point with electric field gradients on a coarser k-mesh as a check (14 atoms, 256 k-points): 44 s on 4 vCPUs (Intel Xeon).", "r²SCAN single point (14 atoms, 256 k-points): 35 s on 4 vCPUs (AMD EPYC).", "Together these used 12 vCPU-minutes."]}}